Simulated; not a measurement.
{"formula": "CaVSiO5", "space_group": "C2/c", "property": "Bader charges", "method": {"name": "r²SCAN+U (U = 1 eV on V), with Bader's analysis of the density", "program": "our DFT code", "known_error": "In our tests on over 100 crystals, our DFT code's and VASP's mean charges of an element differed by 0.01 e in the median, and by about 0.3 e at most, in perchlorates, where our DFT code's match a calculation with all the electrons."}, "notes": ["Sites are numbered by element in the order of the structure's list, and are given only where an element's atoms differ by 0.05 e or more.", "A Bader charge is not an oxidation state: in a salt it's usually smaller, and in an alloy it also counts how the atoms share the space.", "Our own script averages the atoms' charges, and gives any maximum of the density on a bond between two like atoms of a non-metal or metalloid to those atoms.", "The remaining notes are on the crystal's structure and ground state.", "r²SCAN+U can choose the wrong magnetic order, or give one to a crystal that really has none.", "A U can give moments to a compound with one d electron that really has none, as it does the metal SrVO₃, and VO₂, whose ions really pair."], "caution": "The crystal's structure or ground state is in some doubt; see the notes after the results.", "structure": {"cell": {"a": 6.534, "b": 8.67, "c": 6.91, "beta": 113.41}, "sites": [["Ca", "4e", 0, 0.3318, 0.25], ["V", "4a", 0, 0, 0], ["Si", "4e", 0, 0.6822, 0.25], ["O", "4e", 0, 0.0637, 0.25], ["O", "8f", 0.1037, 0.2111, 0.6155], ["O", "8f", 0.1854, 0.4346, 0.911]], "relaxed_in": "r²SCAN+U (U = 1 eV on V)", "starting_structure": "a calculated one from the Materials Project"}, "values": {"mean_charges_e": {"Ca": 1.64, "V": 2.28, "Si": 3.31, "O": -1.45}, "charges_of_unlike_sites_e": {"O1": -1.12, "O2": -1.53, "O3": -1.53}, "mean_basin_volumes_Å3": {"Ca": 11.7, "V": 6.8, "Si": 2.8, "O": 13.7}}, "ground_state": {"method": "r²SCAN+U", "program": "our DFT code", "energy_above_hull_meV_per_atom": 0, "magnetic_order": "antiferromagnetic", "kind_of_order_is_decided_in_this_method": false}, "notes_on_the_results": {"notes": ["The remaining notes are on the crystal's structure and ground state.", "The magnetic order is undecided, since the lowest states are too close to rank with confidence.", "The gap depends on the order: in r²SCAN+U and on the same k-points, another state, with a net moment of 1.0 μB per formula unit, has a gap that is 0.28 eV narrower."]}, "run_times": {"this_property": ["Our DFT code, r²SCAN+U single point with Bader charges (32 atoms, 120 k-points, spin-polarised): 44 s on 16 vCPUs (AMD EPYC)."]}}